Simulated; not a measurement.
{"formula": "Sr3B6O11F2", "space_group": "P2_1", "property": "point defect", "of": {"defect": "Li on Sr's site", "site": ["Sr", "2a", 0.0192, 0, 0.2369]}, "method": {"name": "HSE06 supercell at one k-point, with the atoms held where r²SCAN left them after a search in PBEsol, and corrected for its size", "program": "VASP 6.6.1, with our DFT code for the band gap and the permittivities, and pydefect 0.10.1 for the correction", "known_error": "Only two deep acceptors' levels were checked, which were 0.06 and 0.13 eV deeper than measured; it binds localised holes less deeply than our study in r²SCAN, by up to 2 eV in the widest gaps."}, "notes": ["Only the nearest neighbours are listed, so longer bonds may be left out.", "The remaining notes are on the crystal's structure and ground state.", "The gap in r²SCAN is typically 20 to 30% too narrow, by our tests."], "caution": "Some of these results are doubtful; see the notes after them.", "structure": {"cell": {"a": 6.386, "b": 8.251, "c": 9.391, "beta": 101.55}, "sites": [["Sr", "2a", 0.0192, 0, 0.2369], ["Sr", "2a", 0.4354, 0.6391, 0.4683], ["Sr", "2a", 0.4536, 0.1555, 0.9474], ["B", "2a", 0.0094, 0.3154, 0.4439], ["B", "2a", 0.0698, 0.6382, 0.1436], ["B", "2a", 0.1044, 0.8607, 0.9369], ["B", "2a", 0.1078, 0.0988, 0.6272], ["B", "2a", 0.27, 0.3782, 0.2101], ["B", "2a", 0.3289, 0.8543, 0.7334], ["O", "2a", 0.0135, 0.1935, 0.7277], ["O", "2a", 0.0518, 0.4772, 0.4487], ["O", "2a", 0.0779, 0.0367, 0.9571], ["O", "2a", 0.0881, 0.292, 0.1628], ["O", "2a", 0.136, 0.7843, 0.079], ["O", "2a", 0.1622, 0.2111, 0.5148], ["O", "2a", 0.1809, 0.7518, 0.6281], ["O", "2a", 0.2726, 0.5435, 0.2003], ["O", "2a", 0.2959, 0.8265, 0.8785], ["O", "2a", 0.3075, 0.0237, 0.692], ["O", "2a", 0.4518, 0.295, 0.2727], ["F", "2a", 0.3357, 0.4404, 0.9021], ["F", "2a", 0.3722, 0.9209, 0.3884]], "relaxed_in": "r²SCAN", "starting_structure": "a measured one from the Crystallography Open Database"}, "values": {"host_band_gap_eV": 7.24, "stable_charges": [0, -1], "further_charges_may_be_stable": true, "transition_levels": [{"charges": "0/-1", "above_valence_band_eV": 0.92, "below_conduction_band_eV": 6.32}]}, "ground_state": {"method": "r²SCAN", "program": "our DFT code", "energy_above_hull_meV_per_atom": 0, "magnetic_order": "none"}, "notes_on_the_results": {"notes": ["Charges from +1 to −1 were calculated, in a supercell of 88 atoms whose images lie 10.2 Å apart. There, at one mean-value k-point, away from Γ, VASP relaxed ten defect structures with PBEsol, and then, with r²SCAN, the best at each charge that the defect held. A relaxation stops, often at its first step in the second functional, once it is predicted to gain under 4 meV more in the first or 8 meV in the second, and that gain is counted. One that runs out of steps may have up to 50 meV left. The size correction (after Kumagai and Oba) uses a static permittivity of 7.3 to 8.6 by axis. Of three sites it is on the one that is lowest at a charge of −1, by 0.14 and 0.15 eV in PBEsol. Its other charges were started only there, and on another site its levels may differ.", "VASP then ran HSE06 on two of the defect's structures and on the perfect cell, with the atoms held. Those are the states that were stable in r²SCAN or might become so, and the hybrid hasn't tested any other charge. The valence-band top is the perfect cell's highest level, moved by r²SCAN's step from its k-point to the true top, and the gap of 7.2 eV is HSE06's by our DFT code.", "As the Fermi level rises through the gap, the defect's charge goes from 0 to −1. (0/−1) lies 0.92 eV above the valence-band top and 6.32 eV below the conduction-band bottom. No positive state was found to be stable in the gap (but no starting structure put a second hole into the first one's distortion).", "Counting from the valence-band top, the study from r²SCAN's energies, in the same gap, has (0/−1) at 1.80 eV. That study's energy at a charge of 0 isn't plain r²SCAN's, whose self-interaction tends to spread a carrier. The trapped hole's energy is taken from its orbital, as calculated in the same structure without that carrier.", "At a charge of −1, it has 1 F at 1.86 Å and 3 O at 1.97 to 2.47 Å, where Sr had 2 F at 2.43 to 2.50 Å and 5 O at 2.52 to 2.86 Å (of which 2 O are now 3.00 to 3.48 Å away and 1 F is now 3.28 Å away), and lies 0.8 Å off the site. At a charge of 0, with one unpaired electron and 82% of the atoms' spin on two O, it has 1 F at 1.89 Å and 3 O at 2.00 to 2.40 Å, where Sr had 2 F at 2.43 to 2.50 Å and 5 O at 2.52 to 2.86 Å (of which 2 O are now 2.87 to 3.37 Å away and 1 F is now 3.44 Å away), and lies 1.0 Å off the site.", "With self-interaction taken out, the study in r²SCAN traps a hole 1.80 eV from the valence-band top, at a charge of 0. Methods can differ by half an eV or more on such a carrier, even on one structure.", "HSE06 often makes so wide a gap too narrow, by a few tenths of an eV or, in the widest, by over 2 eV, so levels may lie further from one edge or both than is given, and one just inside the true gap may be missed."]}, "run_times": {"this_property": ["Our DFT code, r²SCAN single point (44 atoms, 24 k-points): 37 s on 4 vCPUs (Intel Xeon 6975P-C).", "Our DFT code, HSE06 single point (44 atoms, 12 k-points): 64 s on 16 vCPUs (AMD EPYC).", "Our DFT code, r²SCAN single point with band energies (44 atoms, 36 k-points, bands at 4 k-points): 10 s on 16 vCPUs (AMD EPYC).", "Our DFT code, r²SCAN DFPT Γ-point phonons, permittivity and Born charges with their ground state (44 atoms, 24 k-points, further k-points of its own for the field's response): 3.6 min on 16 vCPUs (AMD EPYC).", "pydefect, finite-size charge corrections, 20 runs: 2 to 3 s each on 4 vCPUs, summing to 44 s.", "Its runs, timed or not, include those on the perfect crystal, and the semilocal search for the defect's structures."]}}